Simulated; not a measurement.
{"formula": "AgZn2GaO4", "space_group": "I-42m", "property": "refractive index and optical absorption", "method": {"name": "r²SCAN by independent particles, moved to HSE06's gap, without excitons, local fields, phonons or spin–orbit coupling", "program": "dft", "known_error": "In our tests on 54 crystals with direct gaps over 1.2 eV, it missed the refractive index measured below the gap by 3% on average, while Abbe numbers were about a quarter too high, and absorption near the edge was often only half the measured."}, "notes": ["The onsets share the error of HSE06's gap. In our tests on 80 compounds of Cu or Ag, HSE06 missed the measured gap by 0.35 eV on average, and was usually too narrow.", "The remaining notes are on the crystal's structure and ground state.", "r²SCAN puts Cu's and Ag's filled d levels too high, so such a compound's gap is typically 0.8 to 1.5 eV too narrow, and can close."], "caution": "Some of these results are doubtful; see the notes after them.", "structure": {"cell": {"a": 4.84, "c": 8.59}, "sites": [["Ag", "2a", 0, 0, 0], ["Zn", "4d", 0, 0.5, 0.25], ["Ga", "2b", 0, 0, 0.5], ["O", "8i", 0.209, 0.209, 0.3637]], "relaxed_in": "r²SCAN", "starting_structure": "a calculated one from the Alexandria database"}, "values": {"refractive_index_at_long_wavelengths": 2.04, "electronic_permittivity": 4.16, "refractive_index_at_589_nm": 2.32, "refractive_index_at_589_nm_by_polarisation": {"across c": 2.36, "along c": 2.23}, "birefringence_at_long_wavelengths": 0.02, "birefringence_at_589_nm": 0.123, "abbe_number": null, "onset_of_direct_absorption_at_1_per_μm_eV": 1.97, "onset_above_band_gap_eV": 0.32, "onset_of_direct_absorption_at_10_per_μm_eV": 3.56, "direct_absorption_at_589_nm_per_μm": 4.2, "efficiency_of_an_ideal_solar_cell_0.5_μm_thick_by_direct_absorption_percent": 18.8}, "ground_state": {"method": "r²SCAN", "program": "dft", "energy_above_hull_meV_per_atom": 79, "magnetic_order": "none"}, "notes_on_the_results": {"notes": ["Every transition is moved up by 1.21 eV, which makes the least direct gap 1.94 eV, as in HSE06. The band gap in HSE06 is 1.65 eV, and without phonons nothing is absorbed between the two.", "The transition across r²SCAN's least direct gap, at Γ, is weak: its Kane energy 2|p|²/m is 0.82 eV, as a mean over polarisations (0.00 across c and 2.4 along c). The first transition at that point whose mean Kane energy is 1 eV or more lies 0.10 eV higher.", "Some polarisation reaches 1 per μm at 1.94 eV, and at 2.03 eV all of them do, a spread of 0.10 eV. By axis, it is first reached at 2.03 eV across c and 1.94 eV along c.", "Light of 589 nm lies above the direct gap, so the index there is the real part of a complex one, which we haven't tested and which can change fast with the wavelength. The mean index doesn't rise from 656 nm to 486, where it is 2.24 and 2.13, so it has no Abbe number.", "Sunlight (AM1.5G) offers 24.2 mA/cm² above the band gap of 1.65 eV, of which a film 500 nm thick on a mirror, with no reflection at its front, absorbs 15.3. With only the radiative loss of a perfect absorber with that gap, a film's efficiency would be 18.8%. That is as uncertain as the absorption near the edge.", "The shift exceeds the gap that it corrects, so the strength of the absorption near the edge is uncertain."]}, "run_times": {"this_property": ["HSE06 single point (8 atoms, 6×6×6 k-mesh): 28 s on 16 vCPUs (Intel Xeon).", "r²SCAN single point with independent-particle optics, 2 runs (8 atoms, 300 k-points): 19 s (1 k-point for the optics, 11 empty bands) and 3.6 min (24 empty bands) on 4 vCPUs (Intel Xeon).", "Together these used 23 vCPU-minutes."]}}